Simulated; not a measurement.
{"formula": "MnRh3", "space_group": "Cmmm", "property": "plasma frequency and Fermi velocity", "method": {"name": "r²SCAN", "program": "The DFT code and BoltzTraP2 26.3.1", "known_error": "In our tests on 28 metals, its plasma frequencies missed the measured ones by 13% in the median and were mostly too high, most of all in the magnets Fe and FeSn, at 1.7 and 2.6 times the measured."}, "notes": ["BoltzTraP2 interpolated the bands from 16979 irreducible k-points. The sums over the Fermi surface are at 300 K, without spin–orbit coupling. The plasma frequency is Drude's, unscreened. All electrons are taken to have one mean free path λ, which isn't calculated. Correlations that make electrons heavier are left out.", "These are the figures of the magnetic order that is given, and can change much with that order.", "The remaining notes are on the crystal's structure and ground state.", "A non-collinear magnetic order, of which none was calculated, may be lower.", "r²SCAN can give a metal moments that are too large, or that the real one lacks, and can choose the wrong order."], "caution": "The crystal's structure or ground state is in some doubt; see the notes after the results.", "values": {"plasma_frequency_eV": 4.96, "rms_fermi_velocity_1e5_m_per_s": 3.68, "resistivity_times_mean_free_path_1e-16_ohm_m2": 8.42, "lowest_plasma_frequency_eV": 4.67, "highest_plasma_frequency_eV": 5.3, "resistivity_times_mean_free_path_along_best_axis_1e-16_ohm_m2": 8.18, "resistivity_times_mean_free_path_along_worst_axis_1e-16_ohm_m2": 8.87}, "structure": {"cell": {"a": 5.386, "b": 7.529, "c": 2.712}, "sites": [["Mn", "2a", 0, 0, 0], ["Rh", "2b", 0.5, 0, 0], ["Rh", "4f", 0.25, 0.25, 0.5]], "relaxed_in": "r²SCAN", "starting_structure": "a calculated one from the Alexandria database"}, "ground_state": {"method": "r²SCAN", "program": "dft", "energy_above_hull_meV_per_atom": 2, "magnetic_order": "antiferromagnetic"}, "notes_on_the_results": {"notes": ["The plasma frequency is 5.30 eV along c, 4.90 along a and 4.67 along b, with a root mean square of 4.96. On their own k-mesh, these sums have 0.96 states per eV and atom at the Fermi level.", "The resistivity times λ is 8.18 × 10⁻¹⁶ Ω m² along c, 8.23 along a and 8.87 along b, with a harmonic mean of 8.42.", "The remaining notes are on the crystal's structure and ground state.", "In its magnetic order, a distortion shifts atoms by up to 0.03 Å, which is averaged out in the structure that is given."]}, "run_times": {"this_property": ["r²SCAN single point with band energies, 98 runs (16 atoms, 540 k-points, spin-polarised): from 26 s (bands at 71 k-points) to 4.4 min (bands at 323 k-points) on 16 vCPUs, summing to 3.2 h.", "BoltzTraP2, band interpolation and Boltzmann transport, 5 runs (16 atoms, 28 bands): from 7 s (71 irreducible k-points) to 66 s (2,902 irreducible k-points) on 4 vCPUs (AMD EPYC), summing to 1.7 min.", "BoltzTraP2, band interpolation and Boltzmann transport, 2 runs (16 atoms, 28 bands): 3.2 min (7,519 irreducible k-points) and 22 min (16,979 irreducible k-points) on 32 vCPUs.", "Together these used 64 vCPU-hours."]}}